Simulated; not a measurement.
{"formula": "Y4Zr3O12", "space_group": "P1", "property": "second-order optical susceptibility", "method": {"name": "r²SCAN perturbation theory to third order, for the electrons at low frequency with the ions held", "program": "The DFT code, with our own scripts for the figures over directions", "known_error": "In our tests on 17 crystals with gaps over 1.5 eV in r²SCAN, a main entry was typically 15% from the one measured with infrared light and at worst 3 times it, in NaNO₂, and small entries were far rougher."}, "notes": ["The response has local fields but no excitons, and keeps r²SCAN's own gap, which is about 4.9 eV on its k-mesh, though a mesh can miss the band edges.", "d is half of χ⁽²⁾, in Voigt's notation with x along a and y in the plane of a and b. Symmetry, and Kleinman's at low frequency, gives the entries that aren't listed, and all change sign in the inverted crystal.", "A powder's d is Kurtz and Perry's root mean square over orientations, which ignores phase matching. The largest d is a size, without its sign.", "Miller's ratio is the powder's d over the cube of the mean linear susceptibility.", "The remaining notes are on the crystal's structure and ground state.", "The gap in r²SCAN is typically 20 to 30% too narrow, by our tests."], "caution": "The crystal's structure or ground state is in some doubt; see the notes after the results.", "structure": {"cell": {"a": 6.373, "b": 6.394, "c": 6.392, "alpha": 98.85, "beta": 99.26, "gamma": 99.69}, "sites": [["Y", "1a", 0, 0, 0], ["Y", "1a", 0.0912, 0.2527, 0.5551], ["Y", "1a", 0.3928, 0.7812, 0.7246], ["Y", "1a", 0.5581, 0.0796, 0.2558], ["Zr", "1a", 0.3122, 0.5295, 0.1651], ["Zr", "1a", 0.7021, 0.3934, 0.8627], ["Zr", "1a", 0.8401, 0.7004, 0.4696], ["O", "1a", 0.0188, 0.3544, 0.954], ["O", "1a", 0.106, 0.9509, 0.679], ["O", "1a", 0.1141, 0.5733, 0.4223], ["O", "1a", 0.2724, 0.2283, 0.2738], ["O", "1a", 0.2769, 0.8077, 0.0493], ["O", "1a", 0.3815, 0.4461, 0.8044], ["O", "1a", 0.5209, 0.783, 0.4239], ["O", "1a", 0.6262, 0.0795, 0.9188], ["O", "1a", 0.6447, 0.4837, 0.1815], ["O", "1a", 0.7534, 0.3165, 0.5493], ["O", "1a", 0.7715, 0.7043, 0.7838], ["O", "1a", 0.8764, 0.9546, 0.2981]], "relaxed_in": "r²SCAN", "starting_structure": "a calculated one from the Materials Project"}, "values": {"powder_d_pm_per_V": 0.68, "largest_d_with_pump_and_harmonic_polarised_alike_pm_per_V": 1.15, "light_polarised_for_that_d": "at θ = 66° from z and φ = −160° from x", "d_pm_per_V": {"d33": -0.68, "d11": -0.55, "d13": -0.52, "d22": -0.43, "d16": -0.41, "d23": 0.35, "d31": 0.34, "d14": 0.12, "d32": -0.07, "d12": -0.02}, "refractive_indices_for_light_polarised": {"at θ = 43° from z and φ = 68° from x": 2.035, "at θ = 74° from z and φ = 176° from x": 2.076, "at θ = 51° from z and φ = −81° from x": 2.081}, "miller_ratio_pm_per_V": 0.02}, "ground_state": {"method": "r²SCAN", "program": "dft", "energy_above_hull_meV_per_atom": 7, "magnetic_order": "none"}, "notes_on_the_results": {"notes": ["The remaining notes are on the crystal's structure and ground state.", "The crystal lies 7 meV per atom above another structure of this formula, one from the Materials Project in space group P-1."]}, "run_times": {"this_property": ["r²SCAN DFPT Raman tensors and χ⁽²⁾ with their ground state (19 atoms, 3×3×3 k-mesh, further k-points of its own for the field's response): 1.8 min on 16 vCPUs (AMD EPYC)."]}}